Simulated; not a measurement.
{"formula": "AgScSeS", "space_group": "Cm", "property": "lattice thermal conductivity", "of": {"temperature_K": 600}, "method": {"name": "the phonons' Boltzmann equation with three-phonon, four-phonon and isotope scattering, and wave-like tunnelling between branches, on forces from r²SCAN", "program": "The DFT code, phono3py 4.13 and FourPhonon 1.3, with our own scripts for the force constants", "known_error": "In our tests near 300 K, some in PBEsol, crystals that were too anharmonic for this method or had imaginary modes came out at 0.3 to 4 times the measured value."}, "notes": ["The crystal is taken as perfectly ordered, and any mixing of its elements on one kind of site, as in a solid solution, would usually lower the conductivity, and greatly if their masses differ widely.", "Wavevectors q are in the reciprocal axes of the conventional cell.", "The remaining notes are on the crystal's structure and ground state.", "r²SCAN puts Cu's and Ag's filled d levels too high, so such a compound's gap is typically 0.6 to 1.1 eV too narrow, and can close."], "caution": "Some of these results are doubtful; see the notes after them.", "values": {"conductivity_W_per_m_K": null}, "structure": {"cell": {"a": 6.68, "b": 3.797, "c": 6.596, "beta": 95.66}, "sites": [["Ag", "2a", 0, 0, 0], ["Sc", "2a", 0.0707, 0, 0.5129], ["Se", "2a", 0.7131, 0, 0.2711], ["S", "2a", 0.4201, 0, 0.7208]], "relaxed_in": "r²SCAN", "starting_structure": "a calculated one from the Alexandria database"}, "ground_state": {"method": "r²SCAN", "program": "dft", "energy_above_hull_meV_per_atom": 29, "magnetic_order": "none"}, "notes_on_the_results": {"notes": ["The conductivity isn't settled, since at 600 K the calculated widths of its phonons are on average 21.5% of their frequencies, counting none as over 100%, and we trust this perturbation theory only up to 8%. The fitted force constants give no imaginary phonon.", "The solution itself came to 0.62 W/(m K), as a mean over directions. That and the figures below may be far off, and count as no values. In our tests, crystals that were too anharmonic mostly came out at 0.4 to 0.9 times their measured conductivities, but CuI at 4 times. The force constants were fitted to the forces in 250 randomly displaced supercells, with Born charges found by perturbation theory with r²SCAN.", "By direction, the solution came to 0.69 W/(m K) along a, 0.75 along b and 0.41 along c.", "The heat capacity is 1.96 MJ/(m³ K). In displacements as large as classical thermal motion's, the cubic forces are 30% of the harmonic ones. The strongest bonds set that figure, which says little of a loosely held atom. Over all the modes, most of which carry little heat, the phonons' widths are on average 21.5% of their frequencies. Four-phonon collisions make 30% of the scattering of those that carry the heat.", "Half of the heat is carried by phonons below 82 cm⁻¹, and nine tenths below 263, in a spectrum that reaches 344. Half is carried by free paths of over 0.70 nm, in modes that hold 3.9% of the heat capacity. Half is carried by phonons that are faster than 2.0 km/s, and half by those that live longer than 0.33 ps. These medians follow whichever modes still carry the heat, so more scattering can raise them.", "By frequency, in steps of 50 cm⁻¹ from zero, the shares of the heat are 42, 12, 16, 9, 8 and 10%, with 3% above 300. By branch, counted from the lowest at each wavevector, the first 6 carry 8, 24, 14, 9, 8 and 7%, and the other 6 together 29%.", "These are the 8 modes with the largest shares of the heat on this mesh of 4,114 wavevectors, each with its number of equivalent wavevectors, its frequency, speed and lifetime, and their joint share: branch 2 at q = (0, 0, 1/11), ×2, 8 cm⁻¹, 1.7 km/s, 76 ps, 2.9%; branch 2 at q = (1/11, 0, 0), ×2, 11 cm⁻¹, 2.3 km/s, 40 ps, 2.7%; branch 3 at q = (0, 0, 1/11), ×2, 21 cm⁻¹, 4.5 km/s, 8.4 ps, 2.1%; branch 3 at q = (0, 1/17, 0), ×2, 25 cm⁻¹, 4.6 km/s, 6.2 ps, 1.9%; branch 3 at q = (1/11, 0, 0), ×2, 20 cm⁻¹, 4.0 km/s, 8.8 ps, 1.8%; branch 2 at q = (0, 1/17, 0), ×2, 12 cm⁻¹, 2.2 km/s, 20 ps, 1.5%; branch 2 at q = (0, 1/17, 1/11), ×4, 17 cm⁻¹, 2.5 km/s, 9.6 ps, 1.4%; branch 2 at q = (1/11, 1/17, 0), ×4, 18 cm⁻¹, 2.3 km/s, 11 ps, 1.4%. The modes nearest Γ also stand for the longer waves that the mesh misses, so their shares, and those of the lowest frequencies, depend on the mesh. The four-phonon rates are sampled at random, so the lifetime and share of a mode that is scattered mostly that way can be far off.", "It would be 29% higher without four-phonon scattering, the same with one isotope of each element, and 1% lower by relaxation times, which treat every collision as resisting the flow. Tunnelling between modes gives 45% of it, or 0.27 W/(m K), which is left out of the shares of the heat above. Our own correction for the longest sound waves, which phono3py's mesh samples poorly, gives 5% of the conductivity. In grains of 100 nm, whose walls scatter every phonon, it is 0.58 W/(m K), or 94% as much. That includes 0.27 W/(m K) of tunnelling, which was calculated again with the walls' scattering added to the modes' widths. Of the heat in those grains, tunnelling aside, half is carried below 101 cm⁻¹ and nine tenths below 266, and the lowest three branches carry 41%. With tunnelling, the conductivity within such a grain is 0.65 W/(m K) along a, 0.73 along b and 0.37 along c. Tunnelling isn't calculated again for the mean values without four-phonon scattering and with one isotope of each element, but is held at 0.27 W/(m K).", "By the fitted force constants, the lowest optical mode at Γ is 52 cm⁻¹, moving the atoms mostly along a, with 58% of its kinetic energy on Ag, 16% on Sc, 14% on Se and 12% on S; and the lowest mode of the waves that double the cell, at q = (0, 0, 1/2), is 12 cm⁻¹, moving the atoms mostly along b, with 42% of its kinetic energy on Se, 27% on Sc, 19% on S and 12% on Ag. Under 40 cm⁻¹ the fit can be off by tens of cm⁻¹, and can hide a weak instability. A mode can be low because its atoms are heavy, so these shares needn't show which atom is held most loosely.", "At 600 K its phonons are strongly damped. Heat then also shifts their frequencies, which is left out, and can change the value by a third or more.", "In its harmonic spectrum, by frozen waves, a mode at Γ or on the zone's boundary is too soft, beside the calculation's noise, to be sure of its frequency or that it's real."]}, "run_times": {"this_property": ["Drawing of randomly displaced supercells: 1 s on 4 vCPUs (Intel Xeon).", "r²SCAN single point, 234 runs: from 10 s (20 atoms, 12 k-points) to 41 s (32 atoms, 12 k-points) on 4 vCPUs (Intel Xeon), summing to 81 min.", "r²SCAN single point, 20 runs: from 9 s (28 atoms, 18 k-points) to 36 s (32 atoms, 36 k-points) on 16 vCPUs (Intel Xeon), summing to 5.7 min.", "r²SCAN DFPT permittivity and Born charges with their ground state (4 atoms, 160 k-points, 726-point k-mesh for the density and further k-points of its own for the field's response): 1.9 min on 4 vCPUs (Intel Xeon).", "phono3py and FourPhonon, phonon Boltzmann transport with three-phonon scattering and randomly sampled four-phonon processes, after a fit of force constants to given forces (4 atoms, 4,114 three-phonon q-points): 7.9 min on 16 vCPUs (Intel Xeon).", "Together these used 9.1 vCPU-hours."]}}